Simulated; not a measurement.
{"formula": "SrNiCoF6", "space_group": "P-31c", "property": "magnetic ground state among collinear orders", "method": {"name": "r²SCAN+U (U = 2.4 eV on Ni and 2.3 eV on Co)", "program": "dft", "known_error": "On oxides and halides with a U in our tests, it told rightly whether a magnet has a net moment or is an antiferromagnet in 158 of 184, missed measured ordered moments by 0.3 μB on average, and gave an order to 10 of 11 that really have none. Its competing phases and elements may have used any of our builds. Put on one zero, their energies agreed within 0.13 meV per atom in nine of ten, but about one magnetic run in fifty ended in another state."}, "notes": ["The moments are spins alone, and a site's is that within a sphere whose radius is about 0.4 of its atom's shortest bond.", "In our tests on five chlorides and bromides, the gap in r²SCAN with a U was up to 1.5 eV too narrow. We have tested no fluoride, whose gap may be several eV too narrow."], "caution": "Some of these results are doubtful; see the notes after them.", "structure": {"cell": {"a": 5.31, "c": 10.403}, "sites": [["Sr", "2b", 0, 0, 0], ["Ni", "2c", "1/3", "2/3", 0.25], ["Co", "2d", "2/3", "1/3", 0.25], ["F", "12i", 0.0049, 0.363, 0.1441]], "relaxed_in": "r²SCAN+U (U = 2.4 eV on Ni and 2.3 eV on Co)", "starting_structure": "a calculated one from the Alexandria database"}, "values": {"magnetic_order": "ferromagnetic", "kind_of_order_is_decided_in_this_method": false, "net_moment_μB_per_formula_unit": 5.0, "magnetisation_T": 0.46, "site_moments_μB": {"Ni": 1.75, "Co": 2.65, "F": 0.06}, "list_of_orders": [{"order": "spins opposed in none of the Co–Ni pairs at 3.07 Å and all at 5.20 Å", "energy_meV_per_magnetic_atom": 0.0}, {"order": "spins opposed in none of the Co–Ni pairs at 3.07 Å and half at 5.20 Å", "energy_meV_per_magnetic_atom": 0.0}, {"order": "parallel spins", "energy_meV_per_magnetic_atom": 0}, {"order": "spins opposed in 1/3 of the Co–Ni pairs at 3.07 Å and none at 5.20 Å", "energy_meV_per_magnetic_atom": 0.6}, {"order": "Co opposed to Ni (spins opposed in all of the Co–Ni pairs at 3.07 Å and all at 5.20 Å)", "energy_meV_per_magnetic_atom": 1.8}]}, "ground_state": {"method": "r²SCAN+U", "program": "dft", "energy_above_hull_meV_per_atom": 21}, "notes_on_the_results": {"notes": ["By their coarse meshes of k-points, the list's energies can be several meV off.", "The magnetic order is undecided, since the lowest states are too close to rank with confidence. One of them has opposed spins and no net moment, and the values are for another.", "This is the lowest state found from 15 collinear starts. The list's distances and energies, per Ni or Co atom, are from rougher runs with fewer k-points, on the structure relaxed from parallel spins. With the full k-points, and relaxed only where that promised a gain, the best other state lies within 0.1 meV per Ni or Co atom of it. The list leaves out further states, from +0.6 up.", "The electrons with a U may settle in several states, and this is the lowest that a search found in this cell."]}}